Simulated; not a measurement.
{"formula": "PbCd2O4", "space_group": "Pbam", "property": "relaxed structure and formation energy", "method": {"name": "r²SCAN", "program": "dft", "known_error": "On oxides and halides in our tests, it missed measured formation enthalpies by 0.07 eV per atom and volumes by 1% on average. Its competing phases and elements may have used any of our builds. Put on one zero, their energies agreed within 0.13 meV per atom in nine of ten, but about one magnetic run in fifty ended in another state."}, "notes": ["A learned potential took the relaxation's first steps, and DFT finished it. No distortion of lower symmetry was looked for, except any that an order of spins or orbitals brings, so the crystal may be unstable against one.", "The values with spin–orbit coupling rest on a further run, with no atom moved. All the others leave it out. In our tests on four compounds of Pb, formation energies lay 0.12 eV per atom below measured enthalpies on average without the coupling, and 0.03 below with it.", "The hull is built from a list of measured and predicted phases of these elements, in the same method. Most of those were relaxed by a learned potential and then loosely by DFT, which in a few left the potential's cell as it was.", "Without spin–orbit coupling, which lowers free atoms of Tl, Pb, Bi and Po, the cohesive energy is too high.", "A label such as O1 counts that element's sites, in the structure's order.", "The formation energy is relative to fcc Pb, hcp Cd and O₂ molecules.", "The relaxed crystal is itself among the listed phases, one from the Materials Project.", "The gap of an oxide of Zn, Cd, In or tetravalent Sn in r²SCAN is often half the real one."], "caution": "Some of these results are doubtful; see the notes after them.", "values": {"formation_energy_eV_per_atom": -1.175, "energy_above_hull_meV_per_atom": 0, "cohesive_energy_eV_per_atom": 3.51, "band_gap_eV": 0.29, "gap_is_direct": false, "least_direct_gap_eV": 0.41, "density_g_per_cm3": 8.78, "volume_Å3_per_atom": 13.41, "magnetic_order": "none", "formation_energy_with_spin_orbit_eV_per_atom": -1.138, "band_gap_with_spin_orbit_eV": 0.3, "least_direct_gap_with_spin_orbit_eV": 0.42, "dimensions_of_bonding": 3, "is_polar": false, "nearest_neighbours_Å": {"Pb–O": 2.15, "Cd–O": 2.27}, "neighbours": {"Pb": "6 O (2 at 2.15 and 4 at 2.21 Å) [PbO₆ octahedron, angles 83 to 97°]", "Cd": "6 O at 2.27 to 2.40 Å [CdO₆ trigonal prism]", "O1": "1 Pb at 2.15 Å and 4 Cd (2 at 2.36 and 2 at 2.38 Å)", "O2": "2 Pb at 2.21 Å and 2 Cd at 2.27 and 2.40 Å"}, "shortest_distances_of_other_pairs_Å": {"Cd–Cd": 3.19, "Pb–Pb": 3.31, "Pb–Cd": 3.47}, "lowest_mixture_of_other_formulas": [{"formula": "PbCdO3", "space_group": "R-3", "share_of_atoms": 0.714, "formation_energy_eV_per_atom": -1.124, "structure_is_by_analogy": true}, {"formula": "CdO", "space_group": "Fm-3m", "share_of_atoms": 0.286, "formation_energy_eV_per_atom": -1.257, "structure_is_from": "the Materials Project"}], "energy_above_that_mixture_meV_per_atom": -14}, "measured": ["Measured on Cd2PbO4 (amorphous): optical gap 1.8 eV."], "structure": {"cell": {"a": 5.69, "b": 9.955, "c": 3.314}, "sites": [["Pb", "2a", 0, 0, 0], ["Cd", "4h", 0.0641, 0.3228, 0.5], ["O", "4g", 0.1395, 0.7988, 0], ["O", "4h", 0.2477, 0.038, 0.5]], "relaxed_in": "r²SCAN", "before_relaxation": {"source": "a calculated one from the Materials Project", "space_group": "Pbam", "cell": {"a": 5.706, "b": 9.975, "c": 3.322}, "sites": [["Pb", "2a", 0, 0, 0], ["Cd", "4h", 0.0644, 0.3228, 0.5], ["O", "4g", 0.1403, 0.7991, 0], ["O", "4h", 0.247, 0.0389, 0.5]]}}, "notes_on_the_results": {"notes": ["With a gap as narrow as this crystal's, r²SCAN can put the wrong valley lowest, as it does in Ge.", "Through its 6 O, Pb shares edges with 2 Pb and 4 Cd, and corners with 8 Cd. Through its 6 O, Cd shares edges with 2 Pb and 5 Cd, and corners with 4 Pb and 4 Cd (Cd–O–Cd 153°).", "Learned potentials relaxed some other structures of this formula and put them higher, and DFT didn't calculate them. The nearest are in space groups Pnma and Fddd, and are estimated to lie about 115 and 160 meV per atom higher.", "No moments survive from a start with parallel spins.", "The band gap is indirect, from the zone-boundary point k = (0, 0, 0.5) to Γ. The least direct gap lies at Γ. Here k is in the reciprocal axes of the conventional cell.", "Spin–orbit coupling changes the gap by at most a third, and on average narrows the direct gaps by under a third of the least one, so the bands are taken not to be inverted by it."]}, "run_times": {"relaxation_and_ground_state": ["r²SCAN single point, 6 runs (14 atoms): from 6 s (72 k-points, light settings) to 17 s (210 k-points) on 4 vCPUs, summing to 66 s.", "r²SCAN relaxation (14 atoms, 135 k-points, 5 steps): 12 s on 4 vCPUs (AMD EPYC 9R45).", "r²SCAN single point with band energies, 2 runs (14 atoms, 112 k-points): 15 s (bands at 8 k-points) and 17 s (bands at 121 k-points) on 4 vCPUs.", "r²SCAN+SOC single point with band energies (14 atoms, 72 k-points, bands at 13 k-points): 9 s on 16 vCPUs (AMD EPYC).", "r²SCAN+SOC single point with band energies (14 atoms, 72 k-points, with a search for the band edges over many further k-points): 3 s on one H100 GPU.", "Together these used 9.7 vCPU-minutes and 3 s of an H100."]}}